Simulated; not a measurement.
{"formula": "C4H4O2", "space_group": "P-1", "property": "effective masses", "method": {"name": "r²SCAN+rVV10 without spin–orbit coupling or phonons, as the bare bands' conductivity masses, averaged over each edge's carriers at 300 K", "program": "The DFT code and BoltzTraP2 26.3.1"}, "notes": ["A carrier's mass is the harmonic mean over directions.", "The distance to the next band is the least at one k-point, among the states within 0.1 eV of the edge.", "Values are capped at 50 mₑ. A heavier mass is only rough, and the interpolation's noise can make it far too light.", "Coordinates of k are in the reciprocal axes of the conventional cell.", "The remaining notes are on the crystal's structure and ground state.", "In a crystal of molecules, the gap in r²SCAN+rVV10 was typically 35 to 45% narrower than by G₀W₀ in our tests."], "caution": "Some of these results are doubtful; see the notes after them.", "values": {"electron_mass_mₑ": 5.1, "electron_masses_by_direction_mₑ": {"at 17° from the normal to the ac plane": 2.5, "at 18° from a": 7.2, "at 2° from c": 19}, "electron_density_of_states_mass_mₑ": 8.4, "effective_density_of_conduction_states_at_300_K_per_cm3": 6.1e+20, "conduction_bottom_at": "near k = (0.1, −0.33, 0.5)", "distance_to_the_next_conduction_band_eV": 0.41, "hole_mass_mₑ": 3.9, "hole_masses_by_direction_mₑ": {"at 6° from [111]": 1.6, "at 22° from [1−1−1]": 7.7, "at 7° from [01−1]": "over 50"}, "hole_density_of_states_mass_mₑ": 7.2, "effective_density_of_valence_states_at_300_K_per_cm3": 4.8e+20, "valence_top_at": "zone-boundary point k = (0.5, −0.5, 0)", "distance_to_the_next_valence_band_eV": 0.17}, "structure": {"cell": {"a": 4.863, "b": 6.68, "c": 6.885, "alpha": 112.47, "beta": 97.81, "gamma": 105.69}, "sites": [["C", "2i", 0.0938, 0.4402, 0.2383], ["C", "2i", 0.1912, 0.7428, 0.8568], ["C", "2i", 0.3324, 0.5948, 0.3151], ["C", "2i", 0.3831, 0.2277, 0.6017], ["H", "2i", 0.0427, 0.0943, 0.6833], ["H", "2i", 0.1796, 0.8966, 0.9857], ["H", "2i", 0.2756, 0.7885, 0.7346], ["H", "2i", 0.3508, 0.6871, 0.9312], ["O", "2i", 0.2478, 0.2186, 0.7525], ["O", "2i", 0.2754, 0.0955, 0.405]], "relaxed_in": "r²SCAN+rVV10", "starting_structure": "a measured one from the Crystallography Open Database"}, "ground_state": {"method": "r²SCAN+rVV10", "program": "dft", "energy_above_hull_meV_per_atom": 358, "magnetic_order": "none"}, "notes_on_the_results": {"notes": ["Holes, whose edge lies at the zone-boundary point k = (0.5, −0.5, 0): 1.58 mₑ at 6° from [111], 7.71 at 22° from [1−1−1] and 76 at 7° from [01−1], with a harmonic mean of 3.87. Their density-of-states mass, with all bands and valleys, is 7.20 mₑ. At the edge's own wavevector, the next band lies 0.23 eV lower. Among the states within 0.1 eV of the edge, that vertical distance falls to about 0.17 eV.", "HSE06 puts the valence top at zone-boundary point k = (0.5, 0, −0.5), so the holes' masses may differ from these.", "The remaining notes are on the crystal's structure and ground state.", "Its volume ends 9% smaller than in the measured structure from which it began. The calculation leaves out thermal and zero-point expansion.", "Another structure of this formula, in space group P2_12_12_1, made of separate C₆H₆O₃ molecules, lies 154 meV per atom below the crystal."], "on_the_method": {"known_error": "We have no test on crystals of molecules or on bands as narrow as its electrons' and holes', whose masses depend strongly on the functional, and whose real carriers often hop as small polarons."}}, "run_times": {"this_property": ["r²SCAN+rVV10 single point with band energies, 6 runs (20 atoms, 60 k-points): from 6 s (bands at 92 k-points) to 11 s (bands at 313 k-points) on 16 vCPUs, summing to 52 s.", "BoltzTraP2, band interpolation and Boltzmann transport (20 atoms, 6 bands, 511 irreducible k-points): 13 s on 4 vCPUs (AMD EPYC).", "Together these used 15 vCPU-minutes."]}}